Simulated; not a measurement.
{"property": "XPS core-level shifts at a defect", "host": "α-quartz SiO₂", "formula": "SiO2", "space_group": "P3_221", "defect": "Sn on a site of Si next to an interstitial K", "symbol": "Sn_Si–K_i(+1)", "charge": 1, "series": ["Core-level shifts of Sn in α-quartz SiO₂", "Core-level shifts of K in α-quartz SiO₂", "Core-level shifts of the host's atoms around a guest on a site of Si next to an interstitial K in α-quartz SiO₂"], "method": "Every value is calculated by DFT, and not measured, in the plane-wave PAW program VASP 6.6.1. The cell has 144 sites, on a lattice from r²SCAN in our DFT code, with one mean-value k-point, a cutoff of 410 eV and the PAW files K_sv, O, Si_GW and Sn_d. The start is the lowest state of this charge in an earlier search of many sites, shapes and spins, in r²SCAN and HSE06. Its relaxation is in the meta-GGA r²SCAN, as a closed shell. That state's bonds, charges and core levels are used to choose at most three atoms, within 5.5 Å of the defect. On that structure, r²SCAN, the screened hybrid HSE06 and the GGA PBEsol give each one's binding energy as the difference of two total energies (ΔSCF), without and with a whole core hole. Its electron leaves the cell, the valence electrons relax, and the atoms and the other core electrons are held. The hole has no spin, and there is no spin–orbit coupling. Such an energy holds a constant of the PAW file, so only its shift is given, from a reference in the same supercell. Our own code aligns each cell with the perfect one by its far atoms' core levels, and takes out the potential of a charged defect's images, as Kumagai and Oba's point charges (Phys. Rev. B 89, 195205) in the crystal's calculated static permittivity. Bader charges are from critic2, with the smooth valence density summed in the whole density's basins, so they can differ from all-electron ones. The warm-ups start from neutral atoms' density, which in a charged cell draws a harmless warning from VASP's mixer (BRMIX).", "definitions": "A positive shift is to a higher binding energy. It's that between two peaks of one sample, with one Fermi level, in the limit of few defects. A defect that moves the Fermi level also moves all the peaks together, which isn't counted. A charged defect's own potential is counted, with no screening by free carriers or by a nearby defect of the other sign. The initial-state part is from the Kohn–Sham core level in the ground state, and the screening part is the rest, which is negative where the electrons screen the hole better than at the reference. The final state is the one that an SCF with a closed shell reached, and there are no satellites, widths or intensities. Few atoms lie beside a dilute defect, so a shift doesn't show that its peak could be seen. A small v is a vacancy.", "lab_check": "This method missed its lab check, whose mark was a mean miss of 25%. On 36 shifts of a host's atom with one or two known bonds changed, r²SCAN's mean miss was 0.63 eV, or 56% of the measured shifts' mean size (59% in HSE06 and 52% in PBEsol). Of the 34 that were measured at 0.3 eV or more, it gave 33 the right sign and 1 almost no shift, but it gave the smaller shift of Si–H in silicon the wrong sign. All are lines of O, C, Si, Ge or As, so no metal's line was checked, and none was measured at a lone defect in a bulk crystal. They are of the same bond at a surface, at an interface or in a film, where its strain, screening and charge differ. Our shift was too large in 13 of the 14 where our defect was charged (mostly O–H), and too small in 15 of the 22 where it was neutral. On 6 shifts between two forms of a guest, mostly in heavily doped or implanted samples, r²SCAN's mean miss was 2.55 eV (89%), with every sign right. Most of that miss is from two shifts in SiO₂ between forms of opposite charge, which it made about 2.5 times too large.", "known_error": "In our tests in r²SCAN, a cell about twice as large moved 35 shifts at 16 charged defects by a mean 0.02 eV (1.5% of their mean size) and at most 0.08, and 12 shifts at 6 neutral ones by a mean 0.04 eV (6%) and at most 0.15, at a deep defect in silicon. A cutoff of 600 eV with harder PAW files for the light elements moved 20 shifts by a mean 0.01 eV (0.7%). Like atoms' core levels in the perfect cells differ by up to 0.04 eV, and mostly by under 0.01, so a shift of under 0.1 eV means little. Searching 61 defects again, with three times the random moves, found a lower state at 7 of their 183 stable charges (4%).", "notes": ["A list of an atom's neighbours stops at twelve or fourteen, and may skip mere contacts, so more atoms can lie within its range of lengths."], "lines": [{"line": "Sn 3d", "atom": "Sn1", "which": "the defect's own Sn", "neighbours_in_r²SCAN": "4 O at 1.90 to 1.94 Å", "Bader_charge_in_r²SCAN_e": 2.52, "against": "the line of Sn_Si(0) in the same crystal", "shift_eV": {"r²SCAN": 1.05, "HSE06": 1.07, "PBEsol": 1.02}, "agreement_between_methods": "The three methods agree on the sign. They span 0.05 eV, or 5% of their mean size.", "parts_in_r²SCAN_eV": {"initial_state": 1.11, "screening": -0.06}, "alignment_and_images_included_in_r²SCAN_eV": 0.78, "reference_sites_in_r²SCAN": [{"neighbours": "4 O at 1.91 to 1.92 Å", "Bader_charge_e": 2.53}]}, {"line": "K 2p", "atom": "K2", "which": "the defect's own K", "neighbours_in_r²SCAN": "8 O at 2.43 to 2.97 Å and 4 Si at 2.96 to 3.10 Å", "Bader_charge_in_r²SCAN_e": 0.83, "against": "the line of K_i(+1) in the same crystal", "shift_eV": {"r²SCAN": -0.15, "HSE06": -0.14, "PBEsol": -0.15}, "agreement_between_methods": "The three methods agree on the sign. They span 0.01 eV, or 7% of their mean size.", "parts_in_r²SCAN_eV": {"initial_state": -0.11, "screening": -0.04}, "alignment_and_images_included_in_r²SCAN_eV": 0.05, "reference_sites_in_r²SCAN": [{"neighbours": "8 O at 2.41 to 3.06 Å and 4 Si at 2.96 to 3.08 Å", "Bader_charge_e": 0.84}]}, {"line": "O 1s", "atom": "O5", "which": "the O whose bonds the defect changes most, or one of several such, which is on or near a site of its own, 1.9 Å from the nearest part of the defect", "neighbours_in_r²SCAN": "1 Si at 1.62 Å, 1 Sn at 1.94 Å and 1 K at 2.85 Å", "Bader_charge_in_r²SCAN_e": -1.45, "against": "the line of O in the perfect crystal", "shift_eV": {"r²SCAN": 0.31, "HSE06": 0.34, "PBEsol": 0.32}, "agreement_between_methods": "The three methods agree on the sign. They span 0.03 eV, or 9% of their mean size.", "parts_in_r²SCAN_eV": {"initial_state": 0.92, "screening": -0.61}, "alignment_and_images_included_in_r²SCAN_eV": 0.86, "reference_sites_in_r²SCAN": [{"neighbours": "2 Si at 1.61 to 1.62 Å", "Bader_charge_e": -1.62}]}], "structure_in_r²SCAN": {"shape": "One Sn lies on a 4-fold site of Si, with 4 O at 1.90 to 1.94 Å. One K lies between the sites, with 8 O at 2.43 to 2.97 Å and 4 Si at 2.96 to 3.10 Å. Those two atoms are 3.24 Å apart.", "largest_force_eV_per_Å": 0.03, "nearest_and_most_shifted_atoms": {"columns": "atom, x, y and z (Å from the defect's middle), Bader charge (e), and initial-state shift (eV; K 2p, O 1s, Si 2p and Sn 3d) from its own site in the perfect crystal, or for one of the defect's own atoms from its reference", "rows": ["Sn1 -0.489 -0.727 1.362 +2.52 +1.11", "K2 0.489 0.727 -1.362 +0.83 -0.11", "O3 -1.500 -1.559 2.746 -1.39 +1.08", "O4 1.334 -0.327 1.847 -1.42 +0.89", "O5 -0.234 -1.791 -0.240 -1.45 +0.92", "O6 -1.211 0.879 0.539 -1.45 +1.05", "O7 2.755 -0.143 -1.388 -1.63 +1.13", "O8 -1.439 2.176 -1.730 -1.62 +1.01", "O9 1.192 -0.600 -3.478 -1.62 +1.19", "O10 0.850 2.910 -2.830 -1.62 +0.99", "O11 2.323 2.119 -0.029 -1.62 +1.04", "Si12 2.353 -1.265 -2.514 +3.23 +1.07", "Si13 -2.286 1.408 -0.564 +3.22 +0.90", "O14 -1.307 -1.054 -2.923 -1.61 +0.95", "Si15 -0.635 3.420 -2.389 +3.23 +0.72", "Si16 3.465 1.077 -0.566 +3.23 +0.92", "Si17 -0.295 -0.763 -4.164 +3.23 +1.02"]}, "references": {"K_i(+1)": "One K lies between the sites, with 8 O at 2.41 to 3.06 Å and 4 Si at 2.96 to 3.08 Å.", "Sn_Si(0)": "One Sn lies on a 4-fold site of Si, with 4 O at 1.91 to 1.92 Å."}, "primitive_cell_Å": ["4.9192 0.0000 0.0000", "-2.4596 4.2602 0.0000", "0.0000 0.0000 5.4160"], "supercell_matrix": [[-2, 1, 0], [-2, -3, 0], [2, 1, 2]], "nearest_image_Å": 13}, "run_times": ["r²SCAN relaxation in VASP, with core levels and a triplet's single point, 2 runs (145 atoms): 683 to 1,093 s each on 16 vCPUs (AMD EPYC).", "r²SCAN relaxation of the perfect cell in VASP, with core levels and Bader charges (144 atoms): 271 s on 16 vCPUs (Intel Xeon).", "r²SCAN relaxation in VASP, with core levels, a triplet's single point and Bader charges (144 atoms): 1,082 s on 16 vCPUs (AMD EPYC).", "r²SCAN single point in VASP, and its Bader charges in critic2, 4 runs (144 to 145 atoms): 145 to 197 s each on 16 vCPUs (AMD EPYC).", "r²SCAN single points without a core hole and with each, in VASP, from a semilocal warm-up, 4 runs (144 to 145 atoms): 248 to 924 s each on 16 vCPUs (AMD EPYC, Intel Xeon).", "HSE06 single point without a core hole, in VASP, from a semilocal warm-up, 4 runs (144 to 145 atoms): 590 to 683 s each on 16 vCPUs (AMD EPYC, Intel Xeon).", "HSE06 single point with a core hole, in VASP, from a semilocal warm-up, 6 runs (144 to 145 atoms): 743 to 1,044 s each on 16 vCPUs (AMD EPYC, Intel Xeon).", "PBEsol single points without a core hole and with each, in VASP, from a semilocal warm-up, 4 runs (144 to 145 atoms): 157 to 365 s each on 16 vCPUs (AMD EPYC, Intel Xeon).", "PBEsol single point without a core hole, in VASP, from a semilocal warm-up (144 atoms): 74 s on 16 vCPUs (Intel Xeon)."]}